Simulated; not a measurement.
{"material": "amorphous Hf₄₁Zr₃₉Al₂₀ oxide", "nominal_atomic_percent": {"Al": 6.9, "Hf": 14.14, "O": 65.52, "Zr": 13.45}, "how_its_cells_were_made": "The learned potential PET-MAD-S 1.6 cooled 6 melts of about 100 atoms (starting temperature 3900 to 4400 K) at 85 to 280 K/ps, with its pressure corrected to DFT's, to 45% of their starting temperature, and then to 300 K in a few ps. VASP, in r²SCAN+rVV10 without spin, then relaxed each glass's atoms and volume at 0 K. Springs kept the hot anions from pairing. So fast a quench leaves more disorder than a real glass has, and the composition may really crystallise or unmix.", "cell": "Number 2 of 6. One cell's values scatter about the glass's.", "atoms_in_the_cell": {"Al": 8, "Hf": 14, "O": 66, "Zr": 13}, "structure": {"method": "A learned potential's quench, last relaxed in r²SCAN+rVV10 by our DFT code.", "cubic_cell_side_angstrom": 10.681, "positions_angstrom": {"Al": [[4.61, 3.38, 5.9], [5.58, 6.04, 9.33], [4.69, 5.82, 3.15], [9.99, 4.78, 1.72], [6.28, 2.64, 7.87], [3.55, 2.79, 1.44], [6.56, 4.42, 0.96], [7.97, 7.77, 8.0]], "Hf": [[8.45, 9.89, 2.7], [0.68, 0.75, 3.31], [9.26, 1.35, 0.27], [5.22, 8.57, 1.0], [0.77, 8.86, 0.49], [2.5, 8.48, 3.3], [1.99, 4.08, 3.73], [4.03, 0.65, 3.57], [3.12, 10.07, 6.41], [6.12, 1.45, 0.53], [0.5, 3.69, 9.96], [10.67, 6.58, 8.78], [8.38, 7.48, 0.3], [5.48, 7.83, 6.16]], "O": [[5.48, 10.22, 10.55], [8.41, 5.2, 5.61], [8.75, 6.1, 1.76], [4.84, 1.55, 2.0], [4.18, 9.51, 2.55], [0.28, 0.1, 10.68], [7.67, 0.3, 1.11], [6.28, 5.05, 2.62], [4.59, 9.3, 7.66], [7.43, 8.61, 9.47], [4.8, 0.06, 5.39], [8.23, 0.54, 9.25], [4.07, 6.7, 7.06], [1.58, 7.49, 1.83], [1.66, 5.97, 7.64], [1.5, 9.93, 2.2], [3.68, 8.35, 5.14], [6.54, 6.61, 7.67], [2.29, 10.58, 4.52], [9.79, 10.22, 6.84], [0.0, 5.5, 0.01], [7.03, 8.35, 1.7], [9.75, 0.84, 2.18], [4.39, 2.68, 7.48], [10.47, 1.92, 9.19], [2.17, 0.64, 7.55], [8.58, 6.26, 9.08], [10.05, 8.16, 9.84], [10.64, 2.59, 6.59], [0.7, 4.97, 5.24], [1.01, 8.0, 4.75], [9.99, 10.19, 4.16], [2.3, 3.88, 0.37], [5.82, 6.63, 4.49], [6.63, 5.97, 0.09], [8.53, 1.9, 5.37], [6.84, 0.96, 7.13], [6.36, 3.53, 6.2], [3.02, 6.21, 3.98], [4.18, 6.89, 1.76], [2.02, 8.48, 7.17], [6.0, 4.35, 8.71], [3.26, 1.71, 10.54], [10.34, 4.58, 8.23], [8.5, 7.94, 4.19], [2.06, 3.17, 8.65], [5.05, 3.5, 0.51], [2.43, 9.5, 9.88], [10.16, 3.14, 0.89], [9.56, 7.42, 7.16], [2.52, 2.04, 2.8], [5.73, 1.68, 9.26], [0.97, 5.03, 2.35], [7.11, 8.91, 6.88], [3.83, 5.51, 9.63], [9.6, 8.72, 1.48], [8.08, 3.03, 8.07], [0.48, 2.67, 3.98], [4.88, 2.36, 4.48], [3.03, 4.11, 5.64], [6.91, 0.06, 3.73], [3.63, 4.38, 2.5], [1.74, 7.11, 10.03], [9.04, 4.3, 3.23], [4.9, 7.72, 9.82], [7.55, 2.94, 0.65]], "Zr": [[2.31, 6.76, 5.84], [1.86, 0.71, 9.48], [6.4, 10.22, 8.66], [7.88, 4.91, 7.6], [3.18, 7.72, 8.73], [1.32, 3.95, 6.96], [7.82, 6.05, 3.69], [9.2, 1.28, 7.5], [4.01, 3.42, 9.36], [2.46, 5.86, 0.94], [6.59, 1.33, 5.16], [9.9, 8.69, 5.52], [9.59, 3.54, 4.97]]}}, "density": {"method": "The volume that VASP's r²SCAN+rVV10 gave after the learned potential's quench.", "known_error": "It was 4% from the measured density (root mean square) in 45 oxide glasses and dense films.", "g_per_cm3": 6.75}, "thermal_conductivity": {"method": "Calculated by the harmonic theory of Allen and Feldman, in r²SCAN+rVV10 without spin, by our plane-wave PAW DFT code. That relaxed the cell's atoms again at its volume, to 0.003 eV/Å, and found its force constants by perturbation theory, at 500 eV and Γ. They were interpolated to 4×4×4 wavevectors, with the long-ranged forces of the Born charges. A mode's diffusivity sums its couplings to the others by the heat flux, and we gave that sum's delta function a Gaussian's standard deviation of 1.2 meV, which is four spacings of the lower half of the modes. The modes have Bose–Einstein statistics, and the structure is frozen at every temperature. Anharmonicity, the long free paths of sound waves, any electrons' heat and a film's interfaces are left out.", "known_error": "It usually reads low, and it failed its check on films. For about 55 bulk oxide glasses at room temperature, it gave a median 0.8 of the measured value, and 0.65 to 1.1 for eight in ten. About a quarter of those were measured as diffusivities, which we multiplied by our own heat capacities. For 19 oxide and nitride films the median was 0.8 too, but that range was 0.5 to 1.6, and it predicted the changes between one laboratory's films no better than assuming none. In–Zn and In–Ga–Zn oxides read 0.45 to 0.75, and no oxide of Hf or Zr could be checked. Other temperatures are nearly unchecked, and the cold values can be much lower still, as Si₃N₄'s was at 100 K.", "at_300_k_w_per_m_k": 0.911, "along_x_y_and_z_at_300_k_w_per_m_k": [0.874, 0.888, 0.971], "by_temperature_w_per_m_k": {"100 K": 0.417, "150 K": 0.596, "200 K": 0.734, "250 K": 0.837, "300 K": 0.911, "400 K": 1.01, "500 K": 1.06, "600 K": 1.09}}, "dielectric_response": {"method": "Perturbation theory in r²SCAN+rVV10 by our DFT code, on a shifted 2×2×2 mesh, with the ions' part from the harmonic modes at Γ. One soft mode can dominate that part in a cell.", "known_error": "These weren't themselves checked against measurements. In 356 oxide cells both constants were a median 2% above those of a method in VASP, whose static constant erred by about 25% against measured oxides. That one was 1.6 to 1.8 times too high for five of nine films with much La or Zr, and only 0.4 to 0.6 of the four highest measured constants, those of Nb₂O₅, SrTa₂O₆, LaLuO₃ and a bismuth borate.", "electronic_dielectric_constant": 4.22, "static_dielectric_constant": 19.1, "mean_born_charges_e": {"Al": 3.0, "Hf": 4.95, "O": -2.41, "Zr": 5.05}}, "notes_on_the_results": {"remarks": ["1 of the 6 melts showed Bragg peaks at first, and ended amorphous only when cooled again, faster."]}, "run_times": ["r²SCAN+rVV10 relaxation, perturbation theory with a field and Allen–Feldman sums in our DFT code (101 atoms): 628 s on 16 vCPUs (AMD EPYC)."]}